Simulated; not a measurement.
{"formula": "CuAg2Au8", "space_group": "C2/m", "property": "optical response and colour of a metal", "method": {"name": "r²SCAN", "program": "dft", "known_error": "In our tests on 21 metals, its reflectance near 633 nm missed the measured one by 4 percentage points in the median, but by 19 to 28 in copper, TiN and AuAl₂, and in an earlier test by 38 in VN."}, "notes": ["The spectrum is that of independent particles, without local fields or spin–orbit coupling. The free electrons' damping isn't calculated, but taken as 0.1 eV. The transitions between bands are smeared by 0.1 eV, and their lifetimes, which would smooth peaks and dips, are left out.", "A reflectance is a flat surface's at normal incidence, and the colour is that of its mirror reflection in daylight. They and ε are means over polarisations. The film is free-standing and has that mean ε, and the sunlight is AM1.5G. The sphere is far smaller than the wavelength, and a value for a range is a mean over photon energy.", "r²SCAN puts the filled d bands of Au too high, so any transitions from them begin too low, in a true metal by some tenths of an eV.", "The lowest plasmon is taken as the first energy at which ε₁ rises through zero with an ε₂ under 2, or under 5 if that zero is sharp."], "values": {"unscreened_plasma_energy_of_free_electrons_eV": 7.87, "least_unscreened_plasma_energy_over_polarisations_eV": 7.62, "polarisation_of_plasmon_and_onset": "none, as they are those of the mean ε", "lowest_plasmon_eV": null, "interband_onset_eV": null, "reflectance_percent": {"450 nm": 45, "550 nm": 64, "633 nm": 86, "650 nm": 88}, "permittivity_at_633_nm": {"ε1": -11, "ε2": 3.3}, "interband_ε2": {"0.5 eV": 69, "0.75 eV": 22, "1 eV": 8.5, "1.25 eV": 4.4, "1.5 eV": 2.6, "2 eV": 2.8, "3 eV": 6.6, "5 eV": 4.5}, "plasmonic_quality_−ε1/ε2_at_633_nm": 3.4, "colour_CIELAB": {"L*": 85, "a*": 8, "b*": 20, "C*": 22}, "sunlight_absorbed_by_an_opaque_piece_percent": 20, "daylight_through_a_10_nm_film_percent": 54, "width_of_hyperbolic_range_eV": 0.0, "absorption_of_a_small_sphere_in_water_um2_per_um3": {"400 to 700 nm": 34, "700 to 1350 nm": 0.91}, "mean_interband_ε2_from_800_to_2500_nm": 16}, "structure": {"cell": {"a": 14.721, "b": 4.079, "c": 6.451, "beta": 105.26}, "sites": [["Cu", "2a", 0, 0, 0], ["Ag", "4i", 0.2746, 0, 0.3653], ["Au", "4i", 0.0896, 0, 0.4423], ["Au", "4i", 0.179, 0, 0.9092], ["Au", "4i", 0.3661, 0, 0.8242], ["Au", "4i", 0.4557, 0, 0.2677]], "relaxed_in": "r²SCAN", "starting_structure": "a calculated one from the Alexandria database"}, "ground_state": {"method": "r²SCAN", "program": "dft", "energy_above_hull_meV_per_atom": 18, "magnetic_order": "none"}, "notes_on_the_results": {"notes": ["The free electrons' plasma energy is 7.87 eV (8.1 along b, 7.9 along c and 7.6 perpendicular to the bc plane). The mean ε₁ first rises through zero at 5.55 eV, but with an ε₂ of 4.0 that is too damped to count as a plasmon. With such a loss a zero counts only if its width is under a fifth of its energy, and this one's width is more than that energy. The mean ε has no plasmon up to 23 eV.", "Up to 8 eV, the mean ε₂ of the transitions between bands has a local peak of 7.5 at 3.5 eV. It is already over 1 at 0.3 eV, the lowest energy that is looked at, so no onset is given.", "The absorption of a small sphere of it in water has no strong, clear peak between 0.5 and 5 eV, but rises to 83 μm² per μm³ by 5 eV. The sphere's plasmon needs ε₁ near −3.5 and a small ε₂.", "From 5.49 eV to 5.62 eV, ε₁ is negative for one polarisation and positive for another. But to count as hyperbolic it has to be larger in size than ε₂ in both, and no such range is 0.05 eV wide. Within that stretch it comes nearest at 5.56 eV, where ε is −0.07 + 4.0i at 31° from c and 0.08 + 4.1i at 46° from a."]}, "run_times": {"this_property": ["r²SCAN single point with independent-particle optics (11 atoms, 360 k-points, 180-point k-mesh for the optics, 163 bands, k·p interpolation between the k-points): 61 s on 16 vCPUs (AMD EPYC)."]}}